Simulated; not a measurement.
{"formula": "EuHgSnS4", "space_group": "Ama2", "property": "piezoelectric response", "method": {"name": "PBEsol+U (U = 8.8 eV on Eu), from the Berry phases and stresses of strained cells, the Born charges and the vibrations at Γ, at 0 K, in its magnetic order and averaged over that order's domains", "program": "dft", "known_error": "In our tests of r²SCAN on three crystals like wurtzite, d₃₃ was 2 to 20% from the measured one, and a soft crystal's coefficients, or those whose electrons' and atoms' parts largely cancel, can be much further off; none of those tests was on a magnet or was in PBEsol+U."}, "notes": ["The coefficients are the independent ones of one structural domain, in Voigt's notation, with x along a and y in the plane of a and b. e is for a held strain, and d for a free crystal. Both change sign in the inverted crystal.", "The remaining notes are on the crystal's structure and ground state.", "r²SCAN can make the volume of a compound of divalent Eu 5% too small.", "r²SCAN puts europium's filled 4f states too high, so the real gap may be much wider than r²SCAN's.", "The ground state's band edges weren't searched for again with spin–orbit coupling, so its gap with that may be too wide. The ground state's two gaps alone don't show whether spin–orbit coupling has inverted the bands.", "With spin–orbit coupling a gap in r²SCAN+rVV10 is usually too narrow, unless the bands are inverted, so it needn't be nearer the real one than the gap without.", "r²SCAN+rVV10 can choose the wrong magnetic order, or give one to a crystal that really has none."], "caution": "Some of these results are doubtful; see the notes after them.", "structure": {"cell": {"a": 10.251, "b": 10.302, "c": 6.617}, "sites": [["Eu", "4a", 0, 0, 0], ["Hg", "4b", 0.25, 0.176, 0.4616], ["Sn", "4b", 0.25, 0.2886, 0.9905], ["S", "4b", 0.25, 0.0832, 0.8024], ["S", "4b", 0.25, 0.4468, 0.7313], ["S", "8c", 0.0678, 0.2663, 0.2198]], "relaxed_in": "r²SCAN+rVV10", "starting_structure": "a calculated one from the Open Quantum Materials Database"}, "values": {"largest_longitudinal_e_C_per_m2": 0.33, "largest_longitudinal_d_pC_per_N": 6.6, "largest_shear_d_pC_per_N": 10.5, "size_of_hydrostatic_d_pC_per_N": 4.8, "largest_longitudinal_g_mV_m_per_N": 46.6, "largest_thickness_coupling_k2_percent": 1.1, "largest_shear_thickness_coupling_k2_percent": 1.4, "largest_clamped_film_e31f_C_per_m2": 0.34, "largest_harvesting_figure_GPa": 0.92, "e_C_per_m2": {"e15": -0.05, "e24": -0.22, "e31": -0.01, "e32": -0.36, "e33": -0.08}, "d_pC_per_N": {"d15": -3.1, "d24": -9.5, "d31": 2.6, "d32": -7.8, "d33": 0.5}, "elastic_constants_GPa": {"C11": 60.3, "C12": 23.0, "C13": 27.2, "C22": 55.1, "C23": 25.2, "C33": 96.2, "C44": 23.5, "C55": 15.7, "C66": 13.4}}, "ground_state": {"method": "r²SCAN+rVV10", "program": "dft", "energy_above_hull_meV_per_atom": 62, "magnetic_order": "antiferromagnetic"}, "notes_on_the_results": {"notes": ["In r²SCAN+rVV10 the gap is under 0.3 eV, so the crystal was relaxed again in PBEsol+U, with a U of 8.8 eV on Eu. These results are for that crystal, and the structure that is given is the one from which it began. The new cell is 0.2% larger, and its gap on the k-mesh is 1.59 eV. Part of any difference from a crystal whose values are in another functional is then the functional's.", "The longitudinal e is largest in size along (x, y, z) = (0.00, 0.79, 0.61), at −0.33 C/m². Of that, +0.30 comes from the electrons with the atoms held, and −0.63 from the atoms' shifts.", "A plate's most nearly longitudinal thickness vibration has a coupling k² of up to 1.1%, with the plate's normal along (x, y, z) = (0.00, 0.85, 0.52). Along it, the static permittivity with the cell held is 15.9, and the stiffness against stretching is 65 GPa. A shear thickness vibration's k² is up to 1.4%, with the normal along b. Its motion is along (x, y, z) = (0.00, 0.00, 1.00), with an e of 0.22 C/m² in size and a stiffness at zero field of 23.5 GPa. The static permittivity along that normal is 16.6.", "In a film that its substrate holds in the plane, the transverse coefficient e₃₁,f, which is the charge on its faces for a stretch in the plane, is up to 0.34 C/m² in size, with the film's normal along c. With that normal, e₃₁,f is −0.34 C/m² for a stretch along (x, y, z) = (0.00, 1.00, 0.00), against +0.01 for one across that. Of the −0.34, +0.32 comes from the electrons with the atoms held, and −0.66 from the atoms' shifts. The harvesting figure e₃₁,f²/ε is up to 0.92 GPa, with the normal along c, where the film's relative permittivity is 14.1.", "In size, the largest longitudinal d is 6.6 pC/N, along (x, y, z) = (0.00, 0.82, 0.57). The largest voltage coefficient g of a plate with electrodes on its faces, which is d over the free crystal's permittivity, both along its normal, is 46.6 mV m/N, along (x, y, z) = (0.00, 0.81, 0.59). The largest shear coefficient of any cut is 10.5 pC/N in size, with the field along c, and the shear in the plane normal to the field. The hydrostatic coefficient, which is the polarisation that an equal pressure on all sides gives, is 4.8 pC/N in size. For a field along the polar axis, in whichever sense gives the larger result, the least of the three principal strain coefficients is −2.6 pC/N.", "Spin–orbit coupling more than halves the gap in r²SCAN+rVV10, so these values, which leave it out, may be far off."]}, "run_times": {"this_property": ["PBEsol+U single point (28 atoms, 16 k-points, spin-polarised): 45 s on 4 vCPUs (Intel Xeon).", "PBEsol+U single point (28 atoms, 54 k-points, spin-polarised): 19 s on 16 vCPUs (AMD EPYC).", "PBEsol+U relaxation (28 atoms, 16 k-points, spin-polarised, 6 steps): 23 s on 16 vCPUs (AMD EPYC).", "PBEsol+U single point with band energies, 2 runs (28 atoms, 54 k-points, spin-polarised): 68 s (bands at 35 k-points) and 75 s (bands at 58 k-points) on 16 vCPUs (AMD EPYC).", "PBEsol+U DFPT Γ-point phonons, permittivity and Born charges with their ground state (28 atoms, 24 k-points, further k-points of its own for the field's response, spin-polarised): 7.5 min on 16 vCPUs (AMD EPYC).", "PBEsol+U single point with Berry-phase polarisation, 9 runs (28 atoms, 72 k-points, spin-polarised): 49 s to 2.3 min each on 16 vCPUs (Intel Xeon), summing to 13 min.", "Together these used 6.5 vCPU-hours."]}}